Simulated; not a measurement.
{"formula": "TiIn", "space_group": "P4/mmm", "property": "plasma frequency and Fermi velocity", "method": {"name": "r²SCAN", "program": "The DFT code and BoltzTraP2 26.3.1", "known_error": "In our tests on 28 metals, its plasma frequencies missed the measured ones by 13% in the median and were mostly too high, most of all in the magnets Fe and FeSn, at 1.7 and 2.6 times the measured."}, "notes": ["BoltzTraP2 interpolated the bands from 2904 irreducible k-points. The sums over the Fermi surface are at 300 K, without spin–orbit coupling, averaged over magnetic domains. The plasma frequency is Drude's, unscreened. All electrons are taken to have one mean free path λ, which isn't calculated. Correlations that make electrons heavier are left out.", "These are the figures of the magnetic order that is given, and can change much with that order."], "caution": "The crystal's structure or ground state is in some doubt; see the notes after the results.", "values": {"plasma_frequency_eV": 2.55, "rms_fermi_velocity_1e5_m_per_s": 3.62, "resistivity_times_mean_free_path_1e-16_ohm_m2": 31.4, "lowest_plasma_frequency_eV": 2.54, "highest_plasma_frequency_eV": 2.57, "resistivity_times_mean_free_path_along_best_axis_1e-16_ohm_m2": 29.0, "resistivity_times_mean_free_path_along_worst_axis_1e-16_ohm_m2": 32.8}, "structure": {"cell": {"a": 2.981, "c": 4.355}, "sites": [["Ti", "1a", 0, 0, 0], ["In", "1d", 0.5, 0.5, 0.5]], "relaxed_in": "r²SCAN", "starting_structure": "a calculated one from the Materials Project"}, "ground_state": {"method": "r²SCAN", "program": "dft", "energy_above_hull_meV_per_atom": 0, "magnetic_order": "antiferromagnetic"}, "notes_on_the_results": {"notes": ["The plasma frequency is 2.54 eV in the ab plane and 2.57 along c, with a root mean square of 2.55. On their own k-mesh, these sums have 0.37 states per eV and atom at the Fermi level.", "The resistivity times λ is 32.8 × 10⁻¹⁶ Ω m² in the ab plane and 29.0 along c, with a harmonic mean of 31.4.", "The remaining notes are on the crystal's structure and ground state.", "Only some starts reach its moments, and DFT often gives such a metal moments that the real one lacks, so this one's may not be real.", "In its magnetic order, a distortion strains the crystal by up to 0.5%, which is averaged out in the structure that is given."]}, "run_times": {"this_property": ["r²SCAN single point with band energies, 8 runs (4 atoms, 3,200 k-points, spin-polarised): from 11 s (bands at 175 k-points) to 25 s (bands at 1,452 k-points) on 16 vCPUs (AMD EPYC), summing to 2.3 min.", "BoltzTraP2, band interpolation and Boltzmann transport, 4 runs (4 atoms): from 9 s (8 bands, 175 irreducible k-points) to 48 s (10 bands, 2,904 irreducible k-points) on 4 vCPUs (AMD EPYC), summing to 83 s.", "Together these used 43 vCPU-minutes."]}}